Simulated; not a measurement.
{"formula": "PdNbI6", "space_group": "C2/m", "property": "magnetic ground state among collinear orders", "method": {"name": "r²SCAN+rVV10", "program": "dft", "known_error": "On insulators without a U in our tests, it told rightly whether a magnet has a net moment or is an antiferromagnet in 124 of 135, missed measured ordered moments by 0.4 μB on average, and gave an order to 9 of 22 that really have none. Its competing phases and elements may have used any of our builds. Put on one zero, their energies agreed within 0.13 meV per atom in nine of ten, but about one magnetic run in fifty ended in another state."}, "notes": ["The moments are spins alone, and a site's is that within a sphere whose radius is about 0.4 of its atom's shortest bond. That holds only a third to three quarters of a 4d or 5d ion's spin.", "A label such as I1 counts that element's sites, in the structure's order.", "The values with spin–orbit coupling rest on a further run, with no atom moved and the spins started along c. All the others leave it out.", "Without a U, the gap in r²SCAN+rVV10 of a compound with moments on an open d shell can be several times too narrow."], "caution": "Some of these results are doubtful; see the notes after them.", "structure": {"cell": {"a": 7.311, "b": 11.786, "c": 7.407, "beta": 114.6}, "sites": [["Pd", "2a", 0, 0, 0], ["Nb", "2d", 0, 0.5, 0.5], ["I", "4i", 0.2832, 0, 0.7221], ["I", "8j", 0.2276, 0.1602, 0.2359]], "relaxed_in": "r²SCAN+rVV10", "starting_structure": "a calculated one from the Alexandria database"}, "values": {"magnetic_order": "antiferromagnetic", "kind_of_order_is_decided_in_this_method": true, "net_moment_μB_per_formula_unit": 0.0, "site_moments_μB": {"Nb": [0.79, -0.79], "I1": [0.03, -0.03]}, "with_spin_orbit": {"sizes_of_spin_moments_μB": {"Nb": 0.79}}, "without_it_on_the_same_k_points": {"sizes_of_spin_moments_μB": {"Nb": 0.79}}, "list_of_orders": [{"order": "the ground state's order (spins opposed in none of the Nb–Nb pairs at 6.94 Å and all at 7.41 Å)", "energy_meV_per_magnetic_atom": -6.6}, {"order": "spins opposed in half of the Nb–Nb pairs at 6.94 Å and none at 7.41 Å", "energy_meV_per_magnetic_atom": -5.6}, {"order": "spins opposed in all of the Nb–Nb pairs at 6.94 Å and all at 7.41 Å", "energy_meV_per_magnetic_atom": -4.6}, {"order": "parallel spins", "energy_meV_per_magnetic_atom": 0}]}, "ground_state": {"method": "r²SCAN+rVV10", "program": "dft", "energy_above_hull_meV_per_atom": 46}, "notes_on_the_results": {"notes": ["By their coarse meshes of k-points, the list's energies can be several meV off.", "Spins are parallel out to 7.31 Å, and opposed in all of the Nb–Nb pairs at 7.41 Å and in all at 7.95 Å. The spins form alternating (001) layers, 6.7 Å apart. With its spins parallel, the net moment is 1.00 μB per formula unit, which counts the spin outside the spheres too.", "This is the lowest state found from 11 collinear starts. The list's distances and energies, per Nb, are from rougher runs with fewer k-points, on the structure relaxed from parallel spins. With the two compared states relaxed and with the full k-points, this state lies 6.6 meV per Nb below parallel spins. The list leaves out further states, from +2.1 up."]}}